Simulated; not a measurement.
{"material": "amorphous SiO₂/largely crystalline HfO₂ with an oxide layer of 75% Y and 25% P", "family": "dipole layers between amorphous silica and largely crystalline hafnia", "design": {"dopant": "P", "codopant": "Y", "share": 75}, "added_cations_1e14_per_cm2": {"P": 1.81, "Y": 5.44}, "method": "Learned potentials made this structure. NEP89 quenched the two films, and PET-MAD relaxed them, and then, with every mass set to 25 u, melted the middle of the stack at 5000 K, held it at 3200 K for 4.5 ps, cooled it to 1400 K in 9 ps and then to 100 K, and relaxed it. r²SCAN at 500 eV (PAW, Γ point, dipole correction) then relaxed it for up to 12 steps, towards 0.12 eV/Å. Atoms tagged 0 stayed where the potentials put them, and those tagged 2 moved as one body. The undoped stacks' and crystalline oxides' values were calculated beforehand in the DFT code, with the same PAW files. A threshold shift is the vacuum step of a blank, which is the same stack with a layer of HfO₂, less this stack's. In trials with P alone, no chain of bonds joined the silica to the hafnia in 3 of 16 cells. The shift of such a cell is that of two separate faces with the oxide between them, and not of a bonded gate stack.", "check_against_measurements": "This method missed its check: for six elements, differences between mean shifts were 0.32 V off, where 0.25 was allowed and predicting no change gives 0.44. That supports a large change's direction, and not its size. The other quantities are unchecked. No measured shift was compared for P. Measured with Y alone, in other stacks: −0.14 V for 0.1 nm of its oxide, and −0.22 V for 0.7 nm (Zheng et al., IEEE Transactions on Electron Devices, 2022).", "limits": "There is no silicon channel, gate metal or fixed charge, and the layer was put at the interface by hand. The potentials have no explicit long-range electrostatics. PET-MAD's energies favour large dipoles more than r²SCAN's do, so it probably exaggerates differences between layers. The slab's free faces can set its gap. The melt's height is fixed by an assumed volume for each oxide, which the added thickness mostly repeats.", "note": "This is one small glass. Its step scatters from glass to glass by 0.6 to 1.2 V, depending on the layer, so only the mean of many is a prediction. A state's shares are as the DFT code divides it among the atoms, and another division would give other shares.", "zero_of_the_shifts": "The blank only adds HfO₂ to HfO₂, which should shift nothing, yet its vacuum step lies 0.26 ± 0.05 V from that of the stack with no layer, for an unknown cause. So the zero of these shifts is unsure by about that much, and those from the blank were mostly more negative than the measured ones.", "threshold_shift_of_all_cells_V": {"mean": -0.339, "standard_error": 0.076, "cells": 128, "mean_from_the_stack_with_no_layer": -0.074}, "r2SCAN": {"vacuum_step_hafnia_less_silica_eV": -0.029, "slab_gap_eV": 3.871, "highest_filled_state_shares": {"Si": 0.0, "O": 0.94, "Hf": 0.04, "Y": 0.02, "P": 0.0}, "lowest_empty_state_shares": {"Si": 0.24, "O": 0.68, "Hf": 0.01, "Y": 0.07, "P": 0.0}, "threshold_shift_V": -1.824, "largest_force_left_eV_per_angstrom": 0.144, "dopants": {"P": {"effective_coordination_number": 3.9, "oxygen_bond_angstrom": 1.532, "share_of_its_oxygens_on_Si": 0.14, "share_of_its_oxygens_on_Hf": 0.43}, "Y": {"effective_coordination_number": 4.8, "oxygen_bond_angstrom": 2.225, "share_of_its_oxygens_on_Si": 0.25, "share_of_its_oxygens_on_Hf": 0.65}}, "Si_O_Si_bridges": 45, "oxygens_on_one_Si": 6, "O_O_bonds": 0}, "structure_from_the_learned_potentials": {"cell_angstrom": [10.5, 10.5, 29.0], "elements": "Si Si Si O O O O O Si O O O O O O O O O Si O Si O O O Si O O O O O Si O Si O O Si Si O Si Si Si O O O Si O O O Si O O Si O Si Si O O O O O O O O Si O O O Si Si O Si Si Hf O O Hf Hf O Hf O O O O O O Hf O Hf O Hf Hf O O Hf Hf O O O O Hf O O Hf O O O O Hf Hf Hf O Hf O O O O O Hf O O O O O Hf O Hf Hf O Hf O O O Hf O Hf O O O O O Hf O O O O O O O O Y P O O Y O O O Y Y Y O Y O P O O", "tags": "1010001100100101101101001010101101011000111101100110110100011001010110001221222122211212222212121222111211211122111121211121212211112222212111211111111111111111111111", "positions_angstrom": [[4.922, 8.592, 11.018], [5.356, 6.507, 5.641], [5.417, 1.802, 9.017], [4.18, 5.397, 5.48], [1.628, 4.806, 5.408], [1.114, 8.47, 7.575], [4.196, 2.524, 9.851], [2.585, 6.978, 11.455], [8.049, 5.33, 5.853], [6.78, 2.412, 8.306], [1.962, 3.755, 11.235], [6.089, 2.103, 5.789], [2.906, 4.525, 7.704], [3.498, 2.109, 12.192], [0.042, 10.028, 5.776], [7.949, 3.009, 10.826], [3.893, 4.902, 12.725], [6.75, 5.894, 5.048], [2.801, 5.61, 8.935], [5.702, 9.644, 11.899], [1.043, 8.726, 5.983], [5.472, 8.158, 9.558], [2.514, 9.02, 5.424], [9.442, 9.755, 8.109], [0.187, 1.71, 9.312], [4.476, 9.098, 7.327], [3.437, 9.212, 10.852], [7.927, 3.803, 6.361], [1.095, 8.65, 18.056], [8.487, 1.21, 6.558], [9.116, 3.97, 10.276], [1.642, 1.503, 10.062], [0.017, 8.71, 8.733], [9.919, 4.667, 11.5], [3.513, 2.834, 5.767], [2.819, 2.437, 10.755], [7.859, 1.382, 10.684], [0.571, 7.324, 5.322], [4.574, 1.642, 6.14], [4.758, 7.742, 8.161], [3.805, 3.309, 13.267], [9.343, 0.988, 10.032], [6.387, 0.932, 10.055], [5.136, 3.088, 14.03], [0.358, 5.767, 5.761], [10.266, 3.253, 9.398], [0.91, 8.935, 10.105], [5.62, 6.753, 7.224], [9.351, 6.058, 8.287], [1.368, 5.64, 9.792], [8.564, 5.105, 9.32], [4.083, 9.208, 5.746], [3.98, 5.317, 10.079], [1.031, 5.091, 11.382], [9.804, 0.37, 6.98], [9.644, 7.409, 9.094], [4.896, 7.964, 5.022], [0.142, 5.61, 7.382], [4.504, 1.344, 7.745], [7.707, 8.844, 13.26], [5.072, 7.122, 11.892], [0.369, 1.413, 7.685], [4.37, 0.25, 5.322], [3.886, 6.005, 11.545], [9.456, 5.36, 5.026], [1.018, 5.723, 12.897], [3.315, 7.041, 8.327], [1.99, 8.569, 11.295], [6.839, 10.148, 12.934], [8.207, 6.273, 7.173], [3.06, 4.377, 6.081], [7.349, 2.369, 6.77], [2.983, 7.796, 18.003], [9.969, 5.124, 23.922], [6.473, 7.93, 23.977], [6.666, 2.253, 18.489], [1.223, 9.082, 23.546], [9.971, 10.373, 23.923], [8.22, 3.831, 23.551], [0.895, 3.323, 19.108], [1.221, 7.612, 22.156], [1.22, 5.087, 21.964], [2.97, 5.124, 23.918], [9.55, 2.78, 14.223], [6.309, 8.029, 15.589], [2.971, 1.248, 22.448], [9.965, 0.937, 20.361], [8.223, 9.08, 23.551], [6.468, 2.681, 23.978], [6.47, 1.244, 22.453], [1.221, 3.832, 23.546], [8.219, 2.36, 22.164], [4.685, 1.398, 18.401], [2.972, 6.498, 22.448], [8.156, 5.16, 19.75], [4.73, 10.337, 21.965], [8.538, 3.298, 19.137], [2.972, 7.934, 23.973], [4.726, 5.088, 21.966], [4.722, 3.831, 23.548], [2.971, 6.348, 20.376], [9.812, 8.886, 19.897], [8.218, 10.043, 19.915], [8.222, 7.611, 22.162], [6.246, 0.256, 14.302], [0.985, 1.275, 14.943], [8.22, 5.084, 21.968], [10.223, 7.285, 17.329], [8.576, 8.915, 15.235], [4.753, 10.254, 19.702], [4.724, 7.612, 22.16], [9.969, 1.245, 22.451], [1.463, 6.237, 18.16], [8.467, 8.599, 17.192], [8.466, 6.212, 18.089], [6.533, 6.346, 20.29], [8.22, 10.335, 21.968], [2.747, 2.194, 18.722], [6.47, 5.122, 23.925], [8.698, 7.006, 14.533], [4.688, 9.218, 17.781], [6.173, 4.048, 19.235], [1.22, 10.337, 21.964], [9.961, 1.981, 18.613], [9.974, 7.933, 23.974], [1.09, 9.844, 19.786], [4.725, 9.082, 23.549], [1.219, 2.36, 22.157], [1.385, 5.146, 19.803], [3.081, 8.063, 15.914], [3.028, 9.024, 19.702], [1.194, 0.811, 18.4], [6.472, 6.495, 22.452], [4.722, 2.362, 22.158], [9.97, 6.496, 22.45], [6.472, 10.372, 23.927], [2.972, 10.374, 23.916], [3.278, 3.952, 19.484], [2.969, 2.684, 23.972], [10.013, 5.865, 20.295], [4.733, 5.326, 19.814], [2.998, 1.017, 20.339], [9.972, 2.683, 23.975], [10.484, 8.615, 15.611], [8.234, 0.804, 18.346], [7.517, 4.708, 13.951], [4.603, 6.488, 18.184], [6.459, 1.029, 20.317], [1.483, 8.888, 12.755], [1.454, 7.542, 14.491], [9.987, 1.706, 15.217], [2.513, 3.148, 14.315], [0.304, 6.061, 15.794], [9.69, 5.077, 14.171], [9.064, 0.512, 15.037], [7.735, 0.825, 12.209], [6.76, 2.52, 16.592], [4.693, 9.624, 15.681], [6.584, 7.626, 17.916], [7.067, 2.543, 14.538], [3.37, 0.818, 15.077], [6.727, 6.691, 13.873], [6.503, 9.043, 19.614], [2.406, 1.934, 15.306], [9.953, 2.316, 16.595], [2.442, 2.528, 16.684]]}, "structure_after_r2SCAN": {"cell_angstrom": [10.5, 10.5, 29.0], "elements": "Si Si Si O O O O O Si O O O O O O O O O Si O Si O O O Si O O O O O Si O Si O O Si Si O Si Si Si O O O Si O O O Si O O Si O Si Si O O O O O O O O Si O O O Si Si O Si Si Hf O O Hf Hf O Hf O O O O O O Hf O Hf O Hf Hf O O Hf Hf O O O O Hf O O Hf O O O O Hf Hf Hf O Hf O O O O O Hf O O O O O Hf O Hf Hf O Hf O O O Hf O Hf O O O O O Hf O O O O O O O O Y P O O Y O O O Y Y Y O Y O P O O", "tags": "1010001100100101101101001010101101011000111101100110110100011001010110001221222122211212222212121222111211211122111121211121212211112222212111211111111111111111111111", "positions_angstrom": [[5.033, 8.53, 11.03], [5.356, 6.507, 5.641], [5.443, 1.778, 9.014], [4.18, 5.397, 5.48], [1.628, 4.806, 5.408], [1.114, 8.47, 7.575], [4.246, 2.535, 9.818], [2.771, 6.908, 11.482], [8.049, 5.33, 5.853], [6.78, 2.412, 8.306], [2.046, 3.666, 11.092], [6.089, 2.103, 5.789], [2.906, 4.525, 7.704], [3.493, 1.904, 12.075], [0.042, 10.028, 5.776], [8.031, 2.984, 10.833], [4.194, 4.691, 12.534], [6.75, 5.894, 5.048], [2.855, 5.6, 8.937], [5.863, 9.538, 11.93], [1.043, 8.726, 5.983], [5.525, 8.152, 9.527], [2.514, 9.02, 5.424], [9.442, 9.755, 8.109], [0.22, 1.692, 9.295], [4.476, 9.098, 7.327], [3.544, 9.161, 10.886], [7.927, 3.803, 6.361], [1.83, 8.317, 17.726], [8.487, 1.21, 6.558], [9.194, 3.956, 10.282], [1.68, 1.406, 9.983], [0.017, 8.71, 8.733], [10.023, 4.657, 11.478], [3.513, 2.834, 5.767], [2.849, 2.331, 10.671], [7.91, 1.362, 10.653], [0.571, 7.324, 5.322], [4.574, 1.642, 6.14], [4.758, 7.742, 8.161], [4.276, 3.064, 12.956], [9.376, 0.975, 9.97], [6.424, 0.915, 10.047], [5.775, 2.692, 13.148], [0.358, 5.767, 5.761], [10.33, 3.241, 9.389], [0.99, 8.858, 10.078], [5.62, 6.753, 7.224], [9.351, 6.058, 8.287], [1.444, 5.648, 9.807], [8.606, 5.084, 9.329], [4.083, 9.208, 5.746], [4.093, 5.297, 9.986], [1.148, 4.99, 11.348], [9.804, 0.37, 6.98], [9.63, 7.415, 9.082], [4.896, 7.964, 5.022], [0.142, 5.61, 7.382], [4.504, 1.344, 7.745], [8.074, 8.646, 12.953], [5.245, 7.032, 11.829], [0.369, 1.413, 7.685], [4.37, 0.25, 5.322], [4.064, 5.912, 11.487], [9.456, 5.36, 5.026], [1.295, 5.501, 12.877], [3.315, 7.041, 8.327], [2.086, 8.488, 11.275], [7.153, 9.937, 12.842], [8.207, 6.273, 7.173], [3.06, 4.377, 6.081], [7.349, 2.369, 6.77], [3.58, 7.28, 17.767], [10.6, 4.594, 23.597], [7.103, 7.4, 23.653], [7.277, 1.804, 18.182], [1.853, 8.552, 23.222], [10.602, 9.844, 23.598], [8.85, 3.301, 23.226], [1.502, 2.842, 18.847], [1.852, 7.082, 21.831], [1.85, 4.557, 21.639], [3.6, 4.594, 23.593], [9.987, 2.54, 13.932], [6.836, 7.704, 15.303], [3.602, 0.718, 22.123], [10.572, 0.408, 20.012], [8.854, 8.551, 23.226], [7.098, 2.151, 23.654], [7.101, 0.715, 22.128], [1.851, 3.302, 23.221], [8.849, 1.83, 21.84], [5.285, 0.905, 18.086], [3.602, 5.968, 22.123], [8.763, 4.696, 19.446], [5.36, 9.807, 21.64], [9.163, 2.865, 18.749], [3.602, 7.404, 23.648], [5.357, 4.558, 21.641], [5.352, 3.301, 23.223], [3.604, 5.865, 20.05], [10.425, 8.367, 19.324], [8.827, 9.576, 19.545], [8.852, 7.081, 21.837], [6.782, -0.064, 14.321], [1.564, 1.183, 14.479], [8.851, 4.554, 21.643], [10.7, 7.157, 17.275], [9.04, 8.68, 14.997], [5.375, 9.76, 19.415], [5.354, 7.082, 21.835], [10.599, 0.715, 22.126], [2.03, 5.864, 17.936], [8.884, 8.297, 16.961], [9.011, 5.853, 17.85], [7.129, 5.872, 19.972], [8.851, 9.805, 21.643], [3.371, 1.728, 18.452], [7.101, 4.592, 23.6], [9.261, 6.863, 14.139], [5.289, 8.716, 17.555], [6.805, 3.552, 19.004], [1.85, 9.807, 21.639], [10.585, 1.532, 18.284], [10.605, 7.403, 23.649], [1.755, 9.412, 19.467], [5.355, 8.552, 23.224], [1.849, 1.83, 21.832], [1.99, 4.677, 19.495], [3.62, 7.672, 15.656], [3.654, 8.522, 19.462], [1.815, 0.365, 18.09], [7.103, 5.965, 22.127], [5.352, 1.832, 21.834], [10.601, 5.966, 22.125], [7.102, 9.842, 23.602], [3.603, 9.844, 23.592], [3.886, 3.477, 19.189], [3.6, 2.154, 23.647], [10.622, 5.396, 19.99], [5.351, 4.834, 19.505], [3.587, 0.499, 20.023], [10.602, 2.153, 23.65], [10.919, 8.424, 15.543], [8.84, 0.378, 17.997], [7.916, 4.524, 14.029], [5.207, 5.96, 17.844], [7.092, 0.541, 19.982], [1.534, 8.761, 12.719], [1.826, 7.319, 14.378], [10.536, 1.442, 14.849], [3.332, 2.98, 14.307], [0.709, 5.891, 15.733], [10.087, 4.853, 14.261], [9.694, 0.205, 14.629], [7.905, 0.722, 12.137], [7.227, 2.209, 16.305], [5.176, 9.258, 15.518], [7.118, 7.147, 17.65], [7.534, 2.332, 14.262], [3.906, 0.502, 14.809], [7.236, 6.492, 13.583], [7.115, 8.561, 19.356], [2.988, 1.651, 15.063], [10.536, 1.964, 16.266], [2.922, 2.12, 16.48]]}, "run_times": ["melt and quench of 2 cells with the learned potential PET-MAD, 64 runs (166 atoms): 2,109 to 5,119 s each on 4 vCPUs (AMD EPYC, Intel Xeon).", "r²SCAN relaxation, 128 runs (166 atoms): 110 to 1,414 s each on 16 vCPUs (AMD EPYC, Intel Xeon).", "HSE06 single point, 4 runs (166 atoms): 738 to 1,141 s each on 16 vCPUs (Intel Xeon)."]}